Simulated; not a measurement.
{"formula": "Hf4Zr3In", "space_group": "Immm", "property": "Bader charges", "method": {"name": "r²SCAN, with Bader's analysis of the density", "program": "our DFT code", "known_error": "In our tests on over 100 crystals, our DFT code's and VASP's mean charges of an element differed by 0.01 e in the median, and by about 0.3 e at most, in perchlorates, where our DFT code's match a calculation with all the electrons."}, "notes": ["Sites are numbered by element in the order of the structure's list, and are given only where an element's atoms differ by 0.05 e or more.", "A Bader charge is not an oxidation state: in a salt it's usually smaller, and in an alloy it also counts how the atoms share the space.", "Our own script averages the atoms' charges, and gives any maximum of the density on a bond between two like atoms of a non-metal or metalloid to those atoms.", "Electrons between the atoms, as in an electride, count as an atom's unless the density has a maximum there.", "The values leave out spin–orbit coupling."], "structure": {"cell": {"a": 4.426, "b": 4.447, "c": 18.28}, "sites": [["Hf", "4i", 0, 0, 0.2509], ["Hf", "4j", 0.5, 0, 0.1276], ["Zr", "2a", 0, 0, 0], ["Zr", "4j", 0.5, 0, 0.3732], ["In", "2c", 0.5, 0.5, 0]], "relaxed_in": "r²SCAN", "starting_structure": "a calculated one from the Alexandria database"}, "values": {"mean_charges_e": {"Hf": 0.0, "Zr": 0.48, "In": -1.43}, "charges_of_unlike_sites_e": {"Hf1": 0.13, "Hf2": -0.14}, "mean_basin_volumes_Å3": {"Hf": 22.6, "Zr": 20.2, "In": 28.9}}, "ground_state": {"method": "r²SCAN", "program": "our DFT code", "energy_above_hull_meV_per_atom": 48, "magnetic_order": "none"}, "run_times": {"this_property": ["Our DFT code, r²SCAN single point with Bader charges (8 atoms, 512 k-points): 65 s on 4 vCPUs (AMD EPYC)."]}}